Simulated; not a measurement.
{"formula": "Mg3Cu2AgIn3", "space_group": "P-62m", "property": "orbital make-up of the electronic states", "method": {"name": "r²SCAN, with Löwdin's projections of the states", "program": "our DFT code", "known_error": "In our tests on 61 crystals, our DFT code and VASP agreed within 0.05 eV on a centre and 1 point on a share nine times in ten, but another choice of orbitals often changes a share by 10 to 60% of itself, and typically moves a centre by 0.1 eV, or by 0.3 for an early metal's d and 0.7 for a metal's p."}, "notes": ["Our DFT code projects the states on free atoms' orbitals, made orthogonal by Löwdin's method, and our own script averages over energy, so counts and shares are approximate.", "A shell's centre is the mean energy of the middle 80% of its filled states, over all its element's atoms, and its marks are the means around their 10% and 90% points. Its count includes its share of the bonds, so a formally empty shell has one too.", "Energies are from the Fermi level, and states are counted down to −12 eV, or −17 for In 5s and In 5p. A shell may have gaps between its marks, so its centre is a mean and needn't be a level. Weight in a distant band can pull a mark far out, and the centre too.", "Densities of states are of both spins, and are converged to about 5%, except beside narrow peaks and in dips. Those at the Fermi level are averaged over about 0.1 eV, so beside a steep edge they take in its tail.", "The rest of the states lies in shells that aren't named, such as most elements' outer s, or in no orbital, as between the atoms. Most metals' empty p shells aren't projected on, so their neighbours' counts and shares take in part of that weight.", "These states are calculated without spin–orbit coupling, which would split In 5p."], "values": {"filled_shells": {"Cu 3d": {"electrons_per_atom": 9.8, "centre_eV": -3.17, "lower_mark_eV": -3.7, "upper_mark_eV": -2.5}, "Ag 4d": {"electrons_per_atom": 9.8, "centre_eV": -5.82, "lower_mark_eV": -6.3, "upper_mark_eV": -5.1}, "In 5s": {"electrons_per_atom": 1.5, "centre_eV": -5.61, "lower_mark_eV": -8.5, "upper_mark_eV": -1.2}, "In 5p": {"electrons_per_atom": 2.9, "centre_eV": -3.2, "lower_mark_eV": -6.7, "upper_mark_eV": -0.7}}, "states_at_the_fermi_level_per_eV_per_atom": 0.3, "mean_states_per_eV_per_atom_in_ranges_from_the_fermi_level": {"−1.5 to 0 eV": 0.32, "−0.3 to 0 eV": 0.28, "0 to 0.3 eV": 0.29, "0 to 1.5 eV": 0.33}, "shares_at_the_fermi_level_percent": {"In 5p": 47, "In 5s": 13, "Cu 3d": 6, "Ag 4d": 1, "the rest": 33}, "states_at_the_fermi_level_per_eV_per_atom_of_its_element": {"Cu 3d": 0.082, "Ag 4d": 0.03, "In 5s": 0.11, "In 5p": 0.43}}, "structure": {"cell": {"a": 7.721, "c": 3.283}, "sites": [["Mg", "3f", 0.291, 0, 0], ["Cu", "2c", "1/3", "2/3", 0], ["Ag", "1b", 0, 0, 0.5], ["In", "3g", 0.6189, 0, 0.5]], "relaxed_in": "r²SCAN", "starting_structure": "a calculated one from the Alexandria database"}, "ground_state": {"method": "r²SCAN", "program": "our DFT code", "energy_above_hull_meV_per_atom": 83, "magnetic_order": "none"}, "notes_on_the_results": {"notes": ["Within 1.5 eV of the Fermi level the density of states, per eV and atom and averaged over about 0.1 eV, is highest (0.41) at +1.25 eV. Within 1.5 eV of the Fermi level it is lowest (0.26) at −0.20 eV."]}, "run_times": {"this_property": ["Our DFT code, r²SCAN single point with density of states (9 atoms, 396 k-points, 2,000-point k-mesh for the density of states): 27 s on 16 vCPUs (AMD EPYC)."]}}